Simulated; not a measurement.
{"formula": "HfSiO4", "space_group": "I4_1/amd", "property": "point defect", "of": {"defect": "Nd on Hf's site"}, "method": {"name": "r²SCAN supercell at one k-point, searched from several starting structures in PBEsol, corrected for its size, and set against HSE06's band edges, with the energies of the states that are stable or nearly so from a larger supercell of 252 atoms, with the 4f electrons of Nd held in the core, as many as Nd³⁺ has", "program": "VASP 6.6.1, with our DFT code for the band edges and the permittivity, and pydefect 0.10.1 for the correction", "known_error": "This sort of defect wasn't checked systematically, but donors' levels deeper than 0.1 eV were 0.4 eV from measured ones on average, and anion vacancies' 0.6 eV; any level at which the 4f shell of Nd gains or loses an electron is missing, and so is any charge that needs one, and localised holes were up to 0.8 eV too deep; formation energies were 0.5 eV off for Schottky and Frenkel pairs, nearly all in halides, and a like calculation of neutral oxygen vacancies was 0.8 eV off; those tests had no larger supercell."}, "notes": ["Charges from +1 to −1 were calculated, in a supercell of 96 atoms whose images lie 11.1 Å apart. There, at one mean-value k-point, away from Γ, VASP relaxed eleven defect structures with PBEsol, and then, with r²SCAN, the best at each charge that the defect held. A relaxation stops, often at its first step in the second functional, once it is predicted to gain under 4 meV more in the first or 8 meV in the second, and that gain is counted. One that runs out of steps may have up to 50 meV left. The size correction (after Kumagai and Oba) uses a static permittivity of 11.6.", "The 4f electrons of Nd are held in the core, so any band edge, level or trapping that they would bring is left out.", "The remaining notes are on the crystal's structure and ground state.", "The gap in r²SCAN is typically 20 to 30% too narrow, by our tests."], "caution": "Some of these results are doubtful; see the notes after them.", "structure": {"origin_choice": 2, "cell": {"a": 6.582, "c": 5.971}, "sites": [["Hf", "4a", 0, 0.75, 0.125], ["Si", "4b", 0, 0.25, 0.375], ["O", "16h", 0, 0.0654, 0.1949]], "relaxed_in": "r²SCAN", "starting_structure": "a measured one from the Crystallography Open Database"}, "values": {"host_band_gap_eV": 7.24, "stable_charges": [0, -1], "further_charges_may_be_stable": true, "transition_levels": [{"charges": "0/-1", "above_valence_band_eV": 0.83, "below_conduction_band_eV": 6.42, "kind": "hole localised at the defect"}], "formation_energy_with_fermi_level_at_valence_band_top_eV": {"+1": 3.6, "0": 3.01, "-1": 3.84}, "formation_energy_with_fermi_level_in_mid_gap_eV": 0.22, "growth_for_these_energies": {"favours_the_defect": "most", "chemical_potentials_from_elements_at_0_K_eV": {"Nd": -8.0, "Hf": -9.21}, "in_equilibrium_with": ["O₂ gas at 1000 K and 1 bar", "solid Nd₂Si₂O₇ from the Materials Project"]}, "unpaired_electrons_outside_4f_shells": {"0": 1, "-1": 0}, "capture_of_a_carrier": {"charge_before": 0, "captures": "electron", "zero_phonon_line_eV": 6.42, "relaxation_energy_eV": 1.06, "mean_phonon_energy_meV": 74, "huang_rhys_factor": 14.3, "classical_barrier_to_nonradiative_capture_eV": 6.8, "emission_peak_if_radiative_eV": 5.36, "emission_width_at_300_K_eV": 0.7}}, "ground_state": {"method": "r²SCAN", "program": "our DFT code", "energy_above_hull_meV_per_atom": 0, "magnetic_order": "none"}, "notes_on_the_results": {"notes": ["Aligned by the mean electrostatic potential, HSE06's valence-band top lies 0.81 eV below r²SCAN's, and its conduction-band bottom 0.50 eV above r²SCAN's, whose gap is 5.94 eV with the supercell's settings. These values leave out spin–orbit coupling, which hardly changes the ground state's gap. Unless it is said below, a deep level stays put while those edges move, so its depth changes by that edge's shift.", "With r²SCAN, VASP also relaxed the states that are stable or nearly so in a larger supercell, of 252 atoms whose images lie 14.5 Å apart, and corrected them likewise. That changed their energies by −0.13 eV at 0 with the hole trapped and −0.07 eV at −1. The results include those changes, while the structures, the relaxation that follows a capture and any other state's energy are the first cell's. Counting from the valence-band top, the first cell alone gave (0/−1) at 0.77 eV.", "At the level (0/−1) the hole is localised on a single O (one with 1 Hf, 1 Nd and 1 Si neighbours). Its energy is taken from the orbital that it empties, in the distorted cell with that orbital filled, since r²SCAN would spread it out, and moves with the valence-band top from r²SCAN to HSE06. It isn't known whether the defect can turn positive, since no starting structure put a second hole into the first one's distortion.", "At a charge of −1, it has 8 O at 2.28 to 2.44 Å, where Hf had 8 O at 2.12 to 2.26 Å. At a charge of 0 the defect has the localised hole. 69% of its orbital is on one O. The O's bond to Si, of 1.60 Å, lengthens by 0.07 Å, its bond to Hf, of 2.15 Å, lengthens by 0.15 Å, and its bond to Nd, of 2.28 Å, lengthens by 0.09 Å.", "At a charge of +1 it or the atoms near it can rearrange, but the best such structure that was found misses being stable by 0.58 eV where it comes nearest: it has 8 O at 2.21 to 2.53 Å, where Hf had 8 O at 2.12 to 2.26 Å, and one O atom has moved 0.9 Å off its site.", "At a charge of 0 the defect can capture an electron from the conduction-band bottom, which frees 6.42 eV. The atoms then move, by 2.0 amu^½ Å in mass-weighted distance, and give 1.06 eV to phonons, so the emission peaks at 5.36 eV. Of that relaxation, 0.34 eV is the correction for the cell's size, mostly for the ions' polarisation beyond it. The motion and its forces are only those within the cell. By the forces that set off that motion, the phonons' mean energy is 74 meV, and so the Huang–Rhys factor is 14. That makes the band 0.66 eV wide at half its height in the cold, and 0.70 eV at 300 K. The two states' parabolas cross 6.8 eV up, which is the classical barrier to capture without light. Any error in HSE06's gap passes into these energies. Stiff modes rule the phonons' mean energy, so the Huang–Rhys factor is a lower bound. This isn't the light of a transition within Nd's own d or f shells, which wasn't calculated. The electron is taken from its band's edge, though by this method it first traps itself in this crystal, by 0.55 eV, which would lower the zero-phonon line by as much. In our tests in GaN, this method's emission peaks were 0.15 to 0.9 eV too low.", "By this method a hole also traps itself in the perfect crystal, by 0.36 eV, so no more than the rest of its depth binds it to the defect.", "O₂ is taken as no richer than at 1000 K and 1 bar, and all else is at 0 K. With the Fermi level less than 3.40 eV below the conduction-band bottom its energy is below zero, so it would form until it had pushed the Fermi level back.", "Only the nearest neighbours are listed, so longer bonds may be left out. HSE06 often makes so wide a gap too narrow, by a few tenths of an eV or, in the widest, by over 2 eV, so levels may lie further from one edge or both than is given, and one just inside the true gap may be missed. The edges' error also passes into the formation energies of charged states, and of those with a shallow or localised carrier."]}, "run_times": {"this_property": ["Our DFT code, r²SCAN single point (12 atoms, 4×4×4 k-mesh): 4 s on 4 vCPUs (AMD EPYC 9R45).", "Our DFT code, HSE06 single point with band energies (12 atoms, 45 k-points, bands at 6 k-points): 41 s on 16 vCPUs (AMD EPYC).", "Our DFT code, r²SCAN single point with band energies (12 atoms, 192 k-points, bands at 4 k-points): 10 s on 4 vCPUs (AMD EPYC).", "Our DFT code, r²SCAN DFPT Γ-point phonons, permittivity and Born charges with their ground state (12 atoms, 4×4×4 k-mesh, further k-points of its own for the field's response): 31 s on 4 vCPUs (AMD EPYC 9R45).", "pydefect, finite-size charge corrections, 21 runs: 2 to 4 s each on 4 vCPUs, summing to 60 s.", "Its runs, timed or not, include those on the perfect crystal, and any on an element, but not those behind its hull of competing phases."]}}